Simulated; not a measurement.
{"film": "amorphous In–Ga–Zn oxide (In:Ga:Zn = 3:2:1)", "defect": "one added H", "method": "Plane-wave PAW DFT in VASP 6.6.1, with the potentials In_d, Ga_d_GW, Zn, O and H, at 450 eV, in a periodic amorphous cell of about 72 metal atoms, made self-consistent at the one k-point (¼, ¼, ¼). Each run begins with a rough one in PBEsol, which in a charged cell gives a BRMIX warning, as it starts from neutral atoms. Every run is a single point at a structure that r²SCAN relaxed in our DFT code, in a cell that a learned potential had quenched. A defect's structure is a minimum from a search about one site. It needn't be the lowest there, nor its charge the stable one. The cell has one defect for about 100 O, and a uniform background cancels any charge. Its O are matched to the perfect film's by the least movement, which also names any vacant site, and a distance from the defect is from the nearest of that site and its H. r²SCAN and LAK are meta-GGAs, and HSE06 is a screened hybrid. A shift is a core electron's binding energy, as XPS sees it, less its element's mean in the perfect cell. An initial-state shift has no hole, and is that of the depth of r²SCAN's 1s level, for the metals too. A shift with the hole comes from the cost in total energy of taking an electron from one atom's O 1s, In 3d, Ga 2p or Zn 2p shell and out of the cell, while the valence electrons relax, without spin, and the atoms and the other core electrons are held. That cost less the 1s level's depth is set against its mean over eight O, or two atoms of that metal, drawn at random from the perfect cell, and the difference is added to the initial-state shift. A defect's cell is aligned with the perfect one on the levels of the half of the atoms that lie furthest from the defect. The atoms described are any hydroxyl's O, the nearest metal to any H on metal and, where electrons are trapped, the nearby metal or pair of metals whose spheres gain most s electrons in r²SCAN. Beside an H, those must also match the metals that hold the electrons in our DFT code. If that leaves no O or no metal, the most changed one is added, which is that within 4 Å whose 1s level the defect moves most, up or down. In, Ga and Zn count as bonded to O within 2.65, 2.35 and 2.5 Å, and to H within 2.45, 2.2 and 2.25, and H to O within 1.3.", "film's_making": "The film is modelled by 8 cubic, periodic and stoichiometric cells of 174 atoms, with no surface and no hydrogen of their own. A learned potential cooled each from a melt, at 10 K/ps from 1,900 to 700 K, at no pressure. r²SCAN relaxed the cells to zero pressure, though a cube keeps a shear stress of about 1 GPa, and aged them: it put a vacancy (neutral, and +2) or a proton at each O, or a hydride beside each metal atom, relaxed, undid that and relaxed again, and kept any form that was over 0.04 eV lower with no O–O or metal–metal bond. A wider search can still find lower ones. A sputtered or ALD film isn't made so, and its structure may differ.", "known_errors": "An initial-state shift can have the wrong sign beside a defect: in our first 450 or so defects, r²SCAN's hole added 0.4 to 1.0 eV at a hydroxyl, and took 0.3 to 1.0 eV from a metal with trapped electrons, 0.2 ± 0.1 from a hydride's metal and 0.1 ± 0.2 from an O beside a vacancy. Beside a charged defect that was alone, with no free carriers, the shifts would be roughly 0.2 eV higher for each positive charge and lower for each negative one, which can be 100% of them, and that isn't added. The few drawn atoms leave the zero of the shifts with a hole unsure by about 0.04 eV, or 8% of a shift of 0.5 eV. In five defects' cells, a cutoff of 600 eV or four k-points moved r²SCAN's shifts by at most 0.01 eV, or 2% of their mean size. Between gases, such shifts were within about 5% of those of PySCF with all electrons, though each metal had only two or three gases. No larger cell was tried, and no second code has repeated a film.", "lab_check": "Against hydroxyls' measured O 1s shifts in eight crystalline hydroxides and oxyhydroxides, r²SCAN's were 14% (0.16 eV) off on average, mostly too small, which passes our bar of 25%. LAK's and HSE06's were 12% off. In amorphous InGaZnO₄, ZnGa₂O₄ and ZnAl₂O₄, seven separations of O 1s from a metal's line, less the same in that metal's own oxide, were 92% (0.23 eV) off in r²SCAN, which misses that bar, though the sources themselves scatter by 0.1 to 0.3 eV. The shifts of metal–metal bonds in GaSe and InSe had the right sign and were 33% too small, but are too few for a test. No shift at a vacancy or a hydride was checked.", "series": "XPS shifts: added H atoms in amorphous In–Ga–Zn oxide (In:Ga:Zn = 3:2:1)", "cell": {"name": "cell 8, site 126", "atoms_with_no_defect": "In36 Ga24 Zn12 O102", "side_Å": 13.08, "film's_density_g/cm³": 6.15}, "charge": "+1", "hydrogen_is": "a hydroxyl", "atoms_within_4_Å_of_the_defect_or_described_below,_by_their_numbers_in_this_cell,_xyz_in_Å": "H 174: 0.00 0.00 0.00; O 159: -0.93 -0.14 -0.29; O 118: 1.88 -0.27 -0.56; O 136: 0.10 -0.68 2.49; In 6: -0.36 1.75 -1.89; In 8: -0.66 -1.86 -1.77; In 11: -1.69 -1.35 1.63; Ga 56: 2.00 -1.93 0.24; O 75: 0.47 -2.74 -0.26; O 115: 1.24 2.52 -0.80; O 166: -0.24 0.01 -2.91; In 12: -2.68 1.28 -0.11; Zn 68: 2.76 1.40 -0.29; O 111: -2.33 0.73 1.92; O 150: -1.28 2.94 -0.28; Ga 53: 0.53 3.35 0.68; O 143: -2.08 -2.76 0.13; O 144: 0.49 2.60 2.38; In 14: -0.65 1.06 3.36; Zn 71: 2.71 -0.73 -2.32; O 160: -2.67 1.40 -2.31; O 126: 2.15 -2.60 1.96", "atoms": [{"line": "O 1s of atom 159", "is": "a hydroxyl's O", "neighbours_(and_how_many_O_each_metal_has)": "In at 2.26 Å (6 O), In at 2.28 Å (7 O), In at 2.39 Å (6 O), In at 2.54 Å (6 O); H at 0.981 Å", "from_the_defect_Å": 0.98, "in_the_perfect_film": "In at 2.09 Å (6 O), In at 2.12 Å (6 O), In at 2.32 Å (6 O), In at 2.33 Å (5 O)", "moved_from_there_Å": 0.14, "initial-state_shift_in_r²SCAN_eV": 0.74, "of_which_the_change_from_the_perfect_film_eV": 1.29, "shift_with_the_hole_eV": {"r²SCAN": 1.21, "LAK": 1.34, "HSE06": 1.2}}, {"line": "In 3d of atom 12", "is": "the most changed metal within 4 Å", "neighbours": "O at 2.07, 2.13, 2.18, 2.21, 2.26 and 2.31 Å; nearest metal In at 2.96 Å", "from_the_defect_Å": 2.97, "in_the_perfect_film": "O at 2.07, 2.12, 2.17, 2.20, 2.20 and 2.41 Å; nearest metal In at 2.95 Å", "moved_from_there_Å": 0.07, "initial-state_shift_in_r²SCAN_eV": -0.01, "of_which_the_change_from_the_perfect_film_eV": 0.34, "shift_with_the_hole_eV": {"r²SCAN": 0.05, "LAK": 0.05, "HSE06": 0.04}}], "other_atoms_within_4_Å": {"columns": "the atom (and its neighbours), its distance from the defect in Å, its initial-state shift in r²SCAN, and the change in that from the perfect film, in eV", "rows": ["O 118 (GaZn2) 1.98 -0.10 0.08", "O 136 (In2Ga) 2.58 -0.18 0.25", "In 6 (6 O, was 5 O) 2.60 0.00 0.04", "In 8 (7 O, was 6 O) 2.65 0.02 0.31", "In 11 (6 O) 2.71 0.10 0.19", "Ga 56 (4 O) 2.79 0.14 -0.17", "O 75 (In2Ga, was InGa2) 2.79 -0.38 -0.36", "O 115 (InGaZn) 2.92 -0.41 0.14", "O 166 (In2Ga) 2.92 -0.39 0.00", "Zn 68 (4 O) 3.11 -0.61 0.12", "O 111 (In4) 3.11 -0.10 0.24", "O 150 (In3Ga) 3.22 -0.05 0.16", "Ga 53 (5 O) 3.46 -0.01 0.07", "O 143 (In4) 3.46 0.21 -0.27", "O 144 (In3Ga) 3.56 0.30 0.05", "In 14 (5 O) 3.59 0.04 0.09", "Zn 71 (4 O) 3.64 0.60 0.25", "O 160 (In4, was In3) 3.80 -0.22 0.34", "O 126 (InGa2) 3.90 0.39 0.01"]}, "initial-state_shifts_in_r²SCAN_of_the_cell's_101_O_other_than_a_hydroxyl's": {"mean_change_from_the_perfect_film_of_the_11_within_4_Å_eV": 0.06, "greatest_eV": {"here": 1.34, "at_the_same_sites_in_the_perfect_film": 1.36}, "number_over_+0.8_eV": {"here": 3, "at_the_same_sites_in_the_perfect_film": 2}}, "rough_addition_to_the_shifts_beside_the_defect_if_it_were_alone,_with_no_background_or_free_carriers,_as_a_point_charge_in_the_film's_calculated_static_permittivity_eV": 0.18, "mean_seconds_for_one_hole_on_16_vCPUs,_with_the_last_two_starting_from_r²SCAN's_orbitals": {"the start in PBEsol": 209, "r²SCAN": 324, "LAK": 407, "HSE06": 2278}, "run_times": ["r²SCAN ground state, with core levels and field gradients, in VASP, 2 runs (174 to 175 atoms): 695 to 703 s each on 16 vCPUs (AMD EPYC, Intel Xeon).", "single points with a core hole in r²SCAN, then LAK, then HSE06, in VASP, 2 runs (175 atoms): 3,037 to 3,402 s each on 16 vCPUs (Intel Xeon).", "LAK ground state, with core levels and field gradients, in VASP (175 atoms): 761 s on 16 vCPUs (AMD EPYC).", "HSE06 ground state, with core levels and field gradients, in VASP (175 atoms): 3,544 s on 16 vCPUs (AMD EPYC)."]}